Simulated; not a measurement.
{"film": "amorphous Ga–Zn oxide (Ga:Zn = 2:1)", "defect": "none", "method": "Plane-wave PAW DFT in VASP 6.6.1, with the potentials In_d, Ga_d_GW, Zn, O and H, at 450 eV, in a periodic amorphous cell of about 72 metal atoms, made self-consistent at the one k-point (¼, ¼, ¼). Each run begins with a rough one in PBEsol, which in a charged cell gives a BRMIX warning, as it starts from neutral atoms. Every run is a single point at a structure that r²SCAN relaxed in our DFT code, in a cell that a learned potential had quenched. r²SCAN and LAK are meta-GGAs, and HSE06 is a screened hybrid. A shift is a core electron's binding energy, as XPS sees it, less its element's mean in the perfect cell. An initial-state shift has no hole, and is that of the depth of r²SCAN's 1s level, for the metals too. A shift with the hole comes from the cost in total energy of taking an electron from one atom's O 1s, In 3d, Ga 2p or Zn 2p shell and out of the cell, while the valence electrons relax, without spin, and the atoms and the other core electrons are held. That cost less the 1s level's depth is set against its mean over eight O, or two atoms of that metal, drawn at random from the perfect cell, and the difference is added to the initial-state shift. So a cell's drawn atoms of one element have the same mean shift in every method, and the methods' agreement on the metals is partly by construction. The crystals were relaxed in r²SCAN in VASP, and then run likewise. In, Ga and Zn count as bonded to O within 2.65, 2.35 and 2.5 Å, and to H within 2.45, 2.2 and 2.25, and H to O within 1.3.", "film's_making": "The film is modelled by 8 cubic, periodic and stoichiometric cells of 168 atoms, with no surface and no hydrogen of their own. A learned potential cooled each from a melt, at 10 K/ps from 1,900 to 700 K, at no pressure. r²SCAN relaxed the cells to zero pressure, though a cube keeps a shear stress of about 1 GPa, and aged them: it put a vacancy (neutral, and +2) or a proton at each O, or a hydride beside each metal atom, relaxed, undid that and relaxed again, and kept any form that was over 0.04 eV lower with no O–O or metal–metal bond. A wider search can still find lower ones. A sputtered or ALD film isn't made so, and its structure may differ.", "known_errors": "An initial-state shift can have the wrong sign beside a defect: in our first 450 or so defects, r²SCAN's hole added 0.4 to 1.0 eV at a hydroxyl, and took 0.3 to 1.0 eV from a metal with trapped electrons, 0.2 ± 0.1 from a hydride's metal and 0.1 ± 0.2 from an O beside a vacancy. Beside a charged defect that was alone, with no free carriers, the shifts would be roughly 0.2 eV higher for each positive charge and lower for each negative one, which can be 100% of them, and that isn't added. The few drawn atoms leave the zero of the shifts with a hole unsure by about 0.04 eV, or 8% of a shift of 0.5 eV. In five defects' cells, a cutoff of 600 eV or four k-points moved r²SCAN's shifts by at most 0.01 eV, or 2% of their mean size. Between gases, such shifts were within about 5% of those of PySCF with all electrons, though each metal had only two or three gases. No larger cell was tried, and no second code has repeated a film.", "lab_check": "Against hydroxyls' measured O 1s shifts in eight crystalline hydroxides and oxyhydroxides, r²SCAN's were 14% (0.16 eV) off on average, mostly too small, which passes our bar of 25%. LAK's and HSE06's were 12% off. In amorphous InGaZnO₄, ZnGa₂O₄ and ZnAl₂O₄, seven separations of O 1s from a metal's line, less the same in that metal's own oxide, were 92% (0.23 eV) off in r²SCAN, which misses that bar, though the sources themselves scatter by 0.1 to 0.3 eV. The shifts of metal–metal bonds in GaSe and InSe had the right sign and were 33% too small, but are too few for a test. No shift at a vacancy or a hydride was checked.", "series": "XPS shifts: perfect cells of amorphous Ga–Zn oxide (Ga:Zn = 2:1)", "cell": {"name": "cell 4", "atoms": "Ga48 Zn24 O96", "side_Å": 12.8, "film's_density_g/cm³": 5.08}, "atoms": [{"line": "Ga 2p of atom 6", "neighbours": "O at 1.83, 1.85, 1.87 and 1.87 Å; nearest metal Ga at 2.88 Å", "initial-state_shift_in_r²SCAN_eV": 0.33, "shift_with_the_hole_eV": {"r²SCAN": 0.3, "LAK": 0.31, "HSE06": 0.3}}, {"line": "Ga 2p of atom 46", "neighbours": "O at 1.80, 1.81, 1.86 and 1.89 Å; nearest metal Ga at 2.96 Å", "initial-state_shift_in_r²SCAN_eV": -0.06, "shift_with_the_hole_eV": {"r²SCAN": -0.03, "LAK": -0.04, "HSE06": -0.03}}, {"line": "Zn 2p of atom 53", "neighbours": "O at 1.94, 1.96, 1.99 and 2.01 Å; nearest metal Zn at 3.01 Å", "initial-state_shift_in_r²SCAN_eV": -0.38, "shift_with_the_hole_eV": {"r²SCAN": -0.3, "LAK": -0.31, "HSE06": -0.31}}, {"line": "Zn 2p of atom 54", "neighbours": "O at 1.87, 1.91, 1.94 and 2.14 Å; nearest metal Ga at 2.76 Å", "initial-state_shift_in_r²SCAN_eV": 0.33, "shift_with_the_hole_eV": {"r²SCAN": 0.25, "LAK": 0.25, "HSE06": 0.26}}, {"line": "O 1s of atom 78", "neighbours_(and_how_many_O_each_metal_has)": "Ga at 1.84 Å (4 O), Ga at 1.85 Å (5 O), Zn at 2.09 Å (4 O)", "initial-state_shift_in_r²SCAN_eV": -0.27, "shift_with_the_hole_eV": {"r²SCAN": -0.24, "LAK": -0.23, "HSE06": -0.25}}, {"line": "O 1s of atom 88", "neighbours_(and_how_many_O_each_metal_has)": "Ga at 1.81 Å (4 O), Ga at 1.91 Å (5 O), Zn at 1.99 Å (4 O)", "initial-state_shift_in_r²SCAN_eV": -0.24, "shift_with_the_hole_eV": {"r²SCAN": -0.2, "LAK": -0.21, "HSE06": -0.22}}, {"line": "O 1s of atom 92", "neighbours_(and_how_many_O_each_metal_has)": "Ga at 1.88 Å (4 O), Zn at 2.01 Å (4 O), Zn at 2.03 Å (4 O), Zn at 2.03 Å (4 O)", "initial-state_shift_in_r²SCAN_eV": 0.41, "shift_with_the_hole_eV": {"r²SCAN": 0.26, "LAK": 0.23, "HSE06": 0.26}}, {"line": "O 1s of atom 95", "neighbours_(and_how_many_O_each_metal_has)": "Ga at 1.92 Å (4 O), Zn at 1.94 Å (4 O), Zn at 2.00 Å (4 O), Zn at 2.16 Å (4 O)", "initial-state_shift_in_r²SCAN_eV": 0.38, "shift_with_the_hole_eV": {"r²SCAN": 0.17, "LAK": 0.16, "HSE06": 0.18}}, {"line": "O 1s of atom 97", "neighbours_(and_how_many_O_each_metal_has)": "Ga at 1.84 Å (4 O), Ga at 1.87 Å (4 O), Ga at 1.95 Å (5 O)", "initial-state_shift_in_r²SCAN_eV": 0.08, "shift_with_the_hole_eV": {"r²SCAN": 0.22, "LAK": 0.23, "HSE06": 0.23}}, {"line": "O 1s of atom 119", "neighbours_(and_how_many_O_each_metal_has)": "Ga at 1.87 Å (4 O), Ga at 1.88 Å (5 O), Zn at 1.96 Å (3 O)", "initial-state_shift_in_r²SCAN_eV": 0.22, "shift_with_the_hole_eV": {"r²SCAN": 0.24, "LAK": 0.25, "HSE06": 0.25}}, {"line": "O 1s of atom 132", "neighbours_(and_how_many_O_each_metal_has)": "Ga at 1.85 Å (4 O), Ga at 1.85 Å (4 O), Zn at 2.02 Å (4 O)", "initial-state_shift_in_r²SCAN_eV": -0.03, "shift_with_the_hole_eV": {"r²SCAN": -0.02, "LAK": -0.02, "HSE06": 0.0}}, {"line": "O 1s of atom 160", "neighbours_(and_how_many_O_each_metal_has)": "Ga at 1.82 Å (4 O), Ga at 1.84 Å (4 O), Zn at 2.05 Å (4 O)", "initial-state_shift_in_r²SCAN_eV": -0.18, "shift_with_the_hole_eV": {"r²SCAN": -0.07, "LAK": -0.06, "HSE06": -0.09}}], "initial-state_shifts_of_all_its_atoms_in_r²SCAN_eV": {"Ga": {"atoms": 48, "standard_deviation": 0.24, "least": -0.4, "most": 0.47, "mean_by_neighbours,_where_three_or_more_have_them": {"the 39 with 4 O": -0.01, "the 9 with 5 O": 0.06}}, "Zn": {"atoms": 24, "standard_deviation": 0.39, "least": -0.87, "most": 0.71, "mean_by_neighbours,_where_three_or_more_have_them": {"the 23 with 4 O": -0.01}}, "O": {"atoms": 96, "standard_deviation": 0.39, "least": -0.97, "most": 1.01, "mean_by_neighbours,_where_three_or_more_have_them": {"the 4 with Ga2": -0.6, "the 48 with Ga2Zn": -0.05, "the 4 with Ga2Zn2": 0.49, "the 21 with Ga3": 0.14, "the 11 with GaZn2": -0.42, "the 5 with GaZn3": 0.6}}}, "mean_binding_energy_of_O_1s_less_a_metal_line's,_less_the_same_in_its_crystalline_oxide_eV": {"Ga 2p, against β-Ga₂O₃": {"r²SCAN": -0.06, "LAK": -0.03, "HSE06": -0.08}, "Zn 2p, against ZnO": {"r²SCAN": -0.13, "LAK": -0.1, "HSE06": -0.1}}, "mean_seconds_for_one_hole_on_16_vCPUs,_with_the_last_two_starting_from_r²SCAN's_orbitals": {"the start in PBEsol": 317, "r²SCAN": 284, "LAK": 306, "HSE06": 2775}, "run_times": ["r²SCAN ground state, with core levels and field gradients, in VASP (168 atoms): 762 s on 16 vCPUs (AMD EPYC).", "single points with a core hole in r²SCAN, then LAK, then HSE06, in VASP, 12 runs (168 atoms): 2,870 to 5,086 s each on 16 vCPUs (AMD EPYC, Intel Xeon).", "LAK ground state, with core levels and field gradients, in VASP (168 atoms): 626 s on 16 vCPUs (AMD EPYC).", "HSE06 ground state, with core levels and field gradients, in VASP (168 atoms): 3,128 s on 16 vCPUs (Intel Xeon)."]}